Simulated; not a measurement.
{"title": "TiCl₄ leaving (*Cl)₂(*O)(*OH)TiCl₂, on bare anatase TiO₂(101) (after 4 HCl)", "sort": "desorption of a product", "process": "chemical etching, by neutral molecules or atoms in a vacuum, with no ions, light or solvent", "equation": "(*Cl)₂(*O)(*OH)TiCl₂ → the surface without it + TiCl₄(g)", "notation": "A star marks an atom that is bound to the rest of the solid, a dot a dangling bond, and (g) one molecule or atom in the gas.", "surface": "bare anatase TiO₂(101). The surface had already been through *Ti + *O + HCl(g) → *Ti–Cl + *O–H. Then came *TiCl + *O + HCl(g) → *TiCl–Cl + *O–H. Then came *TiCl₂ + *O + HCl(g) → *TiCl₂–Cl + *O–H. Then came *TiCl₃ + *O + HCl(g) → *TiCl₃–Cl + *O–H. Each earlier step gave the lowest such product that a search found, whatever its barrier. A freer search of one of those steps ended with another bond broken, and the search for this step didn't start from that form, whatever its energy.", "series": [{"series": "A surface atom desorbs with its end groups (the earlier steps: 4 × HCl on one cation; what leaves with it: Cl₄)", "what_changes": "the surface and its site", "here": "bare anatase TiO₂(101); Ti"}, {"series": "A surface atom desorbs with its end groups (the surface: bare anatase TiO₂(101); the earlier steps: 4 × HX on one Ti; what leaves with it: X₄; the atom: Ti)", "what_changes": "the halogen X", "here": "Cl"}], "method": {"slab": "The slab was cut from the bulk crystal, with 4 corrugated layers, of which the lowest is held. Its back is bare and relaxed. For this record DFT relaxed all but the 36 held atoms of the slab's 152 (Ti₄₈H₄O₉₆Cl₄), in a periodic cell of 11.33 by 10.25 Å at 90° (1.16 nm²) that is 30 Å high.", "dft": "Plane-wave PAW DFT, with a cutoff of 540 eV (around which the plane waves fade out), the Γ point alone, Gaussian smearing of 0.01 eV and a dipole correction. Each gas is one molecule in a box, at the same cutoff. Structures were converged on r²SCAN+rVV10's own forces, to 0.03 eV/Å unless a doubt says otherwise, by our optimiser, in which a learned potential only chooses the next point. Each energy is then a single point with a search for lower electronic states, magnetic ones included. The values in HSE06-D3(BJ), rev-vdW-DF2, RPBE and ωB97M-V are such single points on r²SCAN+rVV10's structures, and not those methods' own minima or saddles. RPBE has no dispersion term, so can put a state that dispersion binds, as it does a large adsorbed molecule, far too high.", "search": "Paths were searched with the potential PET-MAD (PET-MAD-S 1.6, learned from r²SCAN without spin), with D3(BJ) added. From 1 choice of reacting atoms it relaxed 112 poses with the bonds half made, tried to climb from 16 of them to saddles, and drove the bonds from 10 other starts, and found 23 paths, repeats included. 5 of the lowest paths were then tried in DFT. The record gives the lowest, preferring those without side reactions. Each saddle has a negative curvature in DFT, and was followed down on both sides. A lower path, or another reaction altogether, may exist. Beside those counts, a second search from 30 new starts, with another learned potential, offered DFT two further paths. DFT also relaxed another form of the surface before the step, which was built with the same rearrangement as in one of the step's products.", "zero_point_terms": "They are harmonic, from the vibrations of 9 atoms at and around the reacting bonds, with all the others held. None is given for a value whose free molecule isn't wholly among those atoms.", "warnings": "The optimiser's points go through the program's interface for dynamics, which can warn of a trajectory's energy whenever the search jumps to an unrelated structure. A real change of electronic state at a given structure shows against its single point, and is then listed as a doubt."}, "known_errors": ["This sort of step hasn't been checked against measurements. Where 17 saddles from the same search were set against experiments, mostly for small molecules on silicon and metals, r²SCAN+rVV10's energy from the gas was off by 0.38 eV on average (70% of their mean size), and too low in 16.", "In a random 44 steps with a whole barrier, a harder search from another seed moved that by a mean 0.04 eV (3%), and lowered no highest saddle by over 0.05 eV, but in two it found only a barrier 0.3 or 0.5 eV (5 or 48%) higher. Of eight with a partial or stray path, it lowered one by 1.05 eV (75% of those barriers' mean). Of 11 with no barrier, it gave a saddle in one. ", "Energies are electronic ones, extrapolated to no smearing, with no zero-point, thermal or entropy terms and no spin–orbit coupling. They hold for this slab and coverage, and the slab's size wasn't varied for this case.", "A surface that earlier steps prepared may not be in its lowest form. "], "doubts": ["Some of these results are doubtful; see the notes after them."], "reacting_bonds": {"mechanism_searched": "The reacting Ti atom and its Cl₄ are drawn away from every atom that holds them. They may rest on others before they desorb.", "site_and_mechanism": "directly", "bonds_to_break": ["Ti133–O139", "Ti133–O142", "Cl145–Ti138", "Cl149–Ti136"]}, "outcome": "One saddle was found on the path. The step's largest rise is from the surface before the step to the products apart.", "values": [{"quantity": "barrier, for a part of the step", "definition": "The energy of the saddle less that of the surface before the step.", "eV": {"r²SCAN+rVV10": 1.22, "HSE06-D3(BJ)": 1.33, "rev-vdW-DF2": 0.93, "RPBE": 0.14, "ωB97M-V": 1.23}, "agreement": "The slab's 4 methods with dispersion span 0.40 eV, or 33% of r²SCAN+rVV10's value.", "zero_point_term_to_add_eV": {"r²SCAN+rVV10": 0.0}}, {"quantity": "reverse barrier, for a part of the step", "definition": "The energy of the saddle less that of the path's end.", "eV": {"r²SCAN+rVV10": 0.07, "HSE06-D3(BJ)": 0.08, "rev-vdW-DF2": 0.05, "RPBE": -0.04, "ωB97M-V": 0.08}, "agreement": "The slab's 4 methods with dispersion span 0.03 eV. RPBE, without dispersion, has the opposite sign to r²SCAN+rVV10.", "zero_point_term_to_add_eV": {"r²SCAN+rVV10": 0.0}}, {"quantity": "largest rise"}, {"quantity": "reaction energy", "definition": "The energy of the products apart less that of the surface before the step. It's negative where the step releases energy. The surface after is the lowest of 4 relaxed forms.", "eV": {"r²SCAN+rVV10": 1.82, "HSE06-D3(BJ)": 2.11, "rev-vdW-DF2": 1.38, "RPBE": -0.23, "ωB97M-V": 1.86}, "agreement": "The slab's 4 methods with dispersion agree on the sign, and span 0.73 eV, or 40% of r²SCAN+rVV10's value. RPBE, without dispersion, has the opposite sign to r²SCAN+rVV10."}, {"quantity": "reaction energy to the lowest product found", "definition": "The same equation's energy, to the lowest product found, which another step's search on this surface had reached, and DFT relaxed again here. No path to that product was calculated. Its route or site: directly. In it Ti136 is bonded to O112, O142, O130, O127 and O126; Ti138 is bonded to O114, O144, O129, O132 and O121; O139 is bonded to H148 and Ti115; O142 is bonded to Ti136 and Ti118. In the lowest product the surface's protons have also moved (H150 from O144 to O127 and H152 from O127 to O128).", "eV": {"r²SCAN+rVV10": 1.51, "HSE06-D3(BJ)": 1.8, "rev-vdW-DF2": 1.05, "RPBE": -0.51, "ωB97M-V": 1.57}, "agreement": "The slab's 4 methods with dispersion agree on the sign, and span 0.75 eV, or 50% of r²SCAN+rVV10's value. RPBE, without dispersion, has the opposite sign to r²SCAN+rVV10."}, {"quantity": "reaction energy before anything leaves"}, {"quantity": "desorption energy of what leaves", "definition": "The energy of the products apart less that of the path's end. It includes the surface's relaxation afterwards, and no barrier to it was searched for. In r²SCAN+rVV10 its surface after the step lies 0.31 eV above the lowest product found, so a better way to the gas may need up to that much less.", "eV": {"r²SCAN+rVV10": 0.67, "HSE06-D3(BJ)": 0.85, "rev-vdW-DF2": 0.5, "RPBE": -0.41, "ωB97M-V": 0.71}, "agreement": "The slab's 4 methods with dispersion agree on the sign, and span 0.35 eV, or 52% of r²SCAN+rVV10's value. RPBE, without dispersion, has the opposite sign to r²SCAN+rVV10."}, {"quantity": "reaction energy, from a lower form of the surface", "definition": "The reaction energy to the lowest product found, but counted from another form of the surface before the step, which lies 0.13 eV lower in r²SCAN+rVV10 (with O128–H150 formed, and Ti133–O139 and O144–H150 parted). This case's series take this value.", "eV": {"r²SCAN+rVV10": 1.65, "HSE06-D3(BJ)": 1.93, "rev-vdW-DF2": 1.27, "RPBE": -0.05, "ωB97M-V": 1.71}, "agreement": "The slab's 4 methods with dispersion agree on the sign, and span 0.66 eV, or 40% of r²SCAN+rVV10's value. RPBE, without dispersion, has the opposite sign to r²SCAN+rVV10."}], "notes": ["Where two minima follow each other on the path, the saddle between them wasn't located. They can differ in conformation or in bonding.", "No rate is given, since the barrier or the vibrations that were calculated don't support one."], "states": {"about": "All of these are r²SCAN+rVV10's, unless a key names another method. An atom's number is its place in the cell, and a bonded neighbour is any atom within about 1.3 times the sum of the covalent radii, which at a saddle can be a mere contact. Energies count from the surface before the step, with any arriving gas far away. An imaginary wavenumber is from DFT's curvature along a direction that the optimiser's model gave, so its size is a lower limit. Stiff vibrations are the harmonic ones above 1300 cm⁻¹, of the atoms around the reacting bonds alone. A slab's gap and edges are those of the whole thin slab at its k-points, surface states and underside included, so they aren't the material's own. Where a molecule has no bound empty level, its LUMO is a state of its box. The dipole is the whole cell's, and is positive where its positive end is on top.", "in_order": [{"state": "the surface before the step", "is": "a minimum", "energy_eV": 0.0, "lengths_Å": {"Ti133–O139": 2.17, "Ti133–O142": 1.9, "Cl145–Ti138": 2.58, "Cl149–Ti136": 2.43}, "stiff_vibrations_per_cm": [3711], "bonded_neighbours_Å": {"Ti133": "O142 1.90, O139 2.17, Cl147 2.22, Cl151 2.25, Cl145 2.39, Cl149 2.62", "Ti136": "O112 1.87, O126 1.89, O130 1.89, O127 2.02, O142 2.05, Cl149 2.43", "Ti138": "O114 1.82, O129 1.90, O121 1.91, O144 1.99, O132 2.01, Cl145 2.58", "O139": "H148 0.97, Ti115 1.99, Ti133 2.17", "O142": "Ti133 1.90, Ti118 1.93, Ti136 2.05", "Cl145": "Ti133 2.39, Ti138 2.58", "Cl149": "Ti136 2.43, Ti133 2.62"}, "bader_charges_e": {"Ti133": 2.19, "Ti136": 2.33, "Ti138": 2.34, "O139": -1.22, "O142": -1.18, "Cl145": -0.61, "Cl149": -0.63}, "gap_eV": {"r²SCAN+rVV10": 2.38, "HSE06-D3(BJ)": 3.39}, "band_edges_from_the_vacuum_eV": {"r²SCAN+rVV10": {"highest_filled": -7.89, "lowest_empty": -5.5}, "HSE06-D3(BJ)": {"highest_filled": -8.5, "lowest_empty": -5.11}}, "dipole_e_Å": -0.36, "angles_deg": {"Ti133–O139–Ti115": 141}}, {"state": "the path's start", "is": "a minimum", "energy_eV": 0.0, "lengths_Å": {"Ti133–O139": 2.17, "Ti133–O142": 1.9, "Cl145–Ti138": 2.58, "Cl149–Ti136": 2.42}}, {"state": "intermediate 1", "is": "a minimum", "energy_eV": 0.15, "lengths_Å": {"Ti133–O139": 4.09, "Ti133–O142": 1.86, "Cl145–Ti138": 2.76, "Cl149–Ti136": 2.56}}, {"state": "the saddle", "is": "a saddle", "energy_eV": 1.22, "lengths_Å": {"Ti133–O139": 5.26, "Ti133–O142": 3.74, "Cl145–Ti138": 3.06, "Cl149–Ti136": 5.69}, "imaginary_wavenumber_per_cm": 17, "stiff_vibrations_per_cm": [3618], "bonded_neighbours_Å": {"Ti133": "Cl149 2.16, Cl151 2.17, Cl145 2.19, Cl147 2.19", "Ti136": "O112 1.78, O142 1.84, O130 1.90, O127 1.98, O126 2.00", "Ti138": "O114 1.78, O129 1.88, O121 1.93, O144 1.99, O132 2.00", "O139": "H148 0.97, Ti115 1.84", "O142": "Ti136 1.84, Ti118 1.84", "Cl145": "Ti133 2.19", "Cl149": "Ti133 2.16"}, "bader_charges_e": {"Ti133": 2.03, "Ti136": 2.3, "Ti138": 2.32, "O139": -1.16, "O142": -1.07, "Cl145": -0.51, "Cl149": -0.49}, "gap_eV": {"r²SCAN+rVV10": 2.39, "HSE06-D3(BJ)": 3.55}, "dipole_e_Å": 0.48}, {"state": "the path's end", "is": "a minimum", "energy_eV": 1.16, "lengths_Å": {"Ti133–O139": 5.48, "Ti133–O142": 4.04, "Cl145–Ti138": 3.12, "Cl149–Ti136": 6.87}, "stiff_vibrations_per_cm": [3623], "bonded_neighbours_Å": {"Ti133": "Cl149 2.16, Cl151 2.17, Cl145 2.18, Cl147 2.19", "Ti136": "O112 1.78, O142 1.84, O130 1.90, O127 1.98, O126 2.00", "Ti138": "O114 1.78, O129 1.88, O121 1.93, O144 1.98, O132 2.00", "O139": "H148 0.97, Ti115 1.84", "O142": "Ti118 1.84, Ti136 1.84", "Cl145": "Ti133 2.18", "Cl149": "Ti133 2.16"}, "bader_charges_e": {"Ti133": 2.03, "Ti136": 2.3, "Ti138": 2.32, "O139": -1.16, "O142": -1.06, "Cl145": -0.51, "Cl149": -0.49}, "gap_eV": {"r²SCAN+rVV10": 2.37, "HSE06-D3(BJ)": 3.53}, "dipole_e_Å": 0.49}, {"state": "the surface after the step", "is": "a minimum", "stiff_vibrations_per_cm": [3627], "bonded_neighbours_Å": {"Ti136": "O112 1.78, O142 1.83, O130 1.90, O127 1.98, O126 2.00", "Ti138": "O114 1.77, O129 1.88, O121 1.93, O144 1.97, O132 2.00", "O139": "H148 0.97, Ti115 1.83", "O142": "Ti118 1.83, Ti136 1.83"}, "bader_charges_e": {"Ti136": 2.3, "Ti138": 2.31, "O139": -1.15, "O142": -1.05}, "gap_eV": {"r²SCAN+rVV10": 2.89, "HSE06-D3(BJ)": 4.03}, "band_edges_from_the_vacuum_eV": {"r²SCAN+rVV10": {"highest_filled": -7.4, "lowest_empty": -4.51}, "HSE06-D3(BJ)": {"highest_filled": -8.12, "lowest_empty": -4.09}}, "dipole_e_Å": 0.3}, {"state": "the leaving gas", "is": "a molecule of TiCl₄", "bonded_neighbours_Å": {"Ti133": "Cl151 2.17, Cl147 2.17, Cl149 2.17, Cl145 2.17", "Cl145": "Ti133 2.17", "Cl149": "Ti133 2.17"}, "bader_charges_e": {"Ti133": 2.03, "Cl145": -0.51, "Cl149": -0.51}, "homo_lumo_gap_eV": {"r²SCAN+rVV10": 4.07, "HSE06-D3(BJ)": 5.11}}]}, "structures": {"about": "Positions in Å of the reacting groups and the atoms that hold them, with the vacuum along +z. The minima and saddles are r²SCAN+rVV10's. The slab is periodic in its plane, so two bonded atoms may be printed a cell apart.", "the path's start": "O112 -2.04 2.07 16.50; O114 -0.02 7.16 16.46; Ti115 1.86 3.78 17.29; Ti118 -1.91 3.91 17.25; O121 0.01 4.37 17.23; O126 -1.88 -0.82 17.42; O127 0.04 0.66 17.66; O129 1.91 5.81 18.06; O130 -3.77 0.57 18.19; O132 -1.92 5.71 18.06; Ti133 -0.43 2.91 20.35; Ti136 -1.93 0.97 18.01; Ti138 0.04 6.12 17.96; O139 1.28 2.96 19.01; O142 -1.52 2.82 18.80; O144 -0.07 7.91 18.85; Cl145 0.00 5.26 20.39; Cl147 -2.01 3.31 21.85; H148 1.96 2.41 19.43; Cl149 -1.35 0.45 20.31; Cl151 1.13 2.05 21.74", "the saddle": "O112 -1.97 1.96 16.42; O114 0.03 7.09 16.45; Ti115 1.88 3.60 17.36; Ti118 -1.92 3.79 17.36; O121 0.02 4.16 17.40; O126 -1.91 -0.91 17.42; O127 -0.12 0.48 18.24; O129 1.89 5.72 18.18; O130 -3.80 0.48 18.24; O132 -1.88 5.62 18.09; Ti133 -1.90 4.83 21.81; Ti136 -2.01 1.02 17.93; Ti138 0.06 6.03 17.88; O139 1.94 2.68 18.95; O142 -1.90 2.63 18.79; O144 -0.19 7.72 18.90; Cl145 -0.04 4.77 20.67; Cl147 -3.76 4.78 20.66; H148 2.62 1.98 18.97; Cl149 -1.91 3.16 23.20; Cl151 -1.90 6.69 22.94", "the path's end": "O112 -1.97 1.96 16.42; O114 0.03 7.09 16.45; Ti115 1.88 3.60 17.36; Ti118 -1.92 3.78 17.37; O121 0.01 4.16 17.40; O126 -1.90 -0.92 17.42; O127 -0.12 0.48 18.24; O129 1.89 5.72 18.17; O130 -3.80 0.47 18.24; O132 -1.88 5.62 18.12; Ti133 -1.94 5.46 21.67; Ti136 -2.01 1.01 17.92; Ti138 0.06 6.03 17.88; O139 1.94 2.68 18.96; O142 -1.90 2.62 18.79; O144 -0.15 7.72 18.89; Cl145 -0.09 4.77 20.73; Cl147 -3.75 4.74 20.69; H148 2.61 1.98 18.99; Cl149 -1.96 4.72 23.71; Cl151 -1.96 7.63 21.71"}, "notes_on_the_results": {"doubts": ["Ti133–O139 parted between the path's start and intermediate 1, where no saddle was located, so the saddles given are those of other parts of the step.", "At the saddle none of the step's own bonds is clearly forming or breaking: each is either well beyond a bond's length or little changed by the unstable mode, in which Cl149 moves most. So it's either a very loose saddle or that of another motion on the way, such as a group's turning. Values that rest on it are this path's, and a better path may lie lower."]}, "run_times": ["search for the lowest product with the learned potential PET-MAD and D3(BJ), 7 runs (146 to 152 atoms): 343 to 943 s each on 16 vCPUs (AMD EPYC, Intel Xeon).", "r²SCAN+rVV10 relaxation, with the learned potential PET-MAD choosing the steps, 23 runs (144 to 152 atoms): 43 to 191 s each on 16 vCPUs (AMD EPYC, AMD EPYC 9755, Intel Xeon).", "r²SCAN+rVV10 single point, with a search for lower electronic states, 28 runs (144 to 152 atoms): 75 to 423 s each on 16 vCPUs (AMD EPYC, AMD EPYC 9755, Intel Xeon).", "r²SCAN+rVV10 relaxation of a molecule in the DFT code, with the learned potential PET-MAD choosing the steps, 3 runs (2 to 5 atoms): 11 to 14 s each on 8 vCPUs (AMD EPYC).", "r²SCAN+rVV10 single point of a molecule in the DFT code, with a search for lower electronic states, 3 runs (2 to 5 atoms): 15 to 48 s each on 8 vCPUs (AMD EPYC, Intel Xeon).", "relaxations with the learned potential PET-MAD and D3(BJ) (152 atoms): 412 s on 8 vCPUs (AMD EPYC).", "search for the step's paths with the learned potential PET-MAD and D3(BJ) (152 atoms): 3,562 s on 16 vCPUs (Intel Xeon).", "starts for a second search with the learned potential PET-MAD and D3(BJ) (152 atoms): 311 s on 8 vCPUs (AMD EPYC).", "searches for saddles and their ends with a learned potential, and not DFT (152 atoms): 67 s on one shared H100.", "single points on a second search's paths with the learned potential PET-MAD and D3(BJ) (152 atoms): 156 s on 4 vCPUs (AMD EPYC).", "r²SCAN+rVV10 search for saddles and their ends in the DFT code, with the learned potential PET-MAD choosing the steps (152 atoms): 1,085 s on 16 vCPUs (AMD EPYC).", "rev-vdW-DF2 single point, with a search for lower electronic states, 3 runs (147 to 152 atoms): 51 to 160 s each on 16 vCPUs (AMD EPYC, AMD EPYC 9755).", "RPBE single point, with a search for lower electronic states, 3 runs (147 to 152 atoms): 56 to 113 s each on 16 vCPUs (AMD EPYC 9755, Intel Xeon).", "HSE06-D3(BJ) single point, with a search for lower electronic states, 2 runs (147 to 152 atoms): 21 to 31 s each on one H100.", "ωB97M-V single point, with a search for lower electronic states, 2 runs (147 to 152 atoms): 41 s each on one H100.", "rev-vdW-DF2 single point of a molecule in the DFT code, with a search for lower electronic states (5 atoms): 15 s on 8 vCPUs (AMD EPYC).", "RPBE single point of a molecule in the DFT code, with a search for lower electronic states (5 atoms): 8 s on 8 vCPUs (AMD EPYC).", "HSE06-D3(BJ) single point of a molecule in the DFT code, with a search for lower electronic states (5 atoms): 16 s on 8 vCPUs (AMD EPYC).", "ωB97M-V single point of a molecule in the DFT code, with a search for lower electronic states (5 atoms): 37 s on 8 vCPUs (AMD EPYC).", "HSE06-D3(BJ) single point, with a search for lower electronic states (152 atoms): 785 s on 16 vCPUs (Intel Xeon).", "ωB97M-V single point, with a search for lower electronic states (152 atoms): 1,151 s on 16 vCPUs (AMD EPYC).", "rev-vdW-DF2 single points on 3 structures in the DFT code, with a search for lower electronic states (152 atoms): 192 s on 16 vCPUs (AMD EPYC).", "RPBE single points on 3 structures in the DFT code, with a search for lower electronic states (152 atoms): 245 s on 16 vCPUs (AMD EPYC).", "HSE06-D3(BJ) single points on 3 structures in the DFT code, with a search for lower electronic states (152 atoms): 3,717 s on 16 vCPUs (Intel Xeon).", "ωB97M-V single points on 3 structures in the DFT code, with a search for lower electronic states (152 atoms): 8,453 s on 16 vCPUs (Intel Xeon).", "r²SCAN+rVV10 force constants by finite differences in the DFT code, 4 runs (147 to 152 atoms): 948 to 1,067 s each on 16 vCPUs (AMD EPYC 9755, Intel Xeon, Intel Xeon 6975P-C).", "r²SCAN+rVV10 force constants by finite differences in the DFT code (5 atoms): 104 s on 8 vCPUs (AMD EPYC 9755)."]}